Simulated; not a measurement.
{"formula": "Ta3Nb3Rh2", "space_group": "Pmm2", "property": "electric field gradients and quadrupole couplings", "method": {"name": "r²SCAN", "program": "dft", "known_error": "In our tests on 74 crystals, 83 quadrupole couplings of various elements lay typically 10% from the measured ones, and within 25% four times in five, though small ones can be far off."}, "notes": ["The gradients are for atoms at rest. Vzz is the tensor's principal value of largest size. A coupling is the size of eQVzz/h, for the isotope's tabulated quadrupole moment Q (Stone, IAEA, INDC(NDS)-0833, 2021). A site's number counts its element's sites in the structure's order.", "Spin–orbit coupling is left out, which can move the gradients at and beside Ta. In our tests it moved some heavy elements' by next to nothing, and Bi's in Bi₂Se₃ by over half."], "structure": {"cell": {"a": 5.114, "b": 5.172, "c": 5.146}, "sites": [["Ta", "1a", 0, 0, 0], ["Ta", "2h", 0.5, 0.2496, 0.2486], ["Nb", "1a", 0, 0, 0.4983], ["Nb", "2f", 0.2504, 0.5, 0.7494], ["Rh", "1b", 0, 0.5, 0.2473], ["Rh", "1c", 0.5, 0, 0.7511]], "relaxed_in": "r²SCAN", "starting_structure": "a calculated one from the Open Quantum Materials Database"}, "values": {"sites": {"Ta1": {"Vzz_1e21_V_per_m2": 19.9, "asymmetry": 0.32, "isotope": "181Ta", "quadrupole_coupling_size_MHz": 1526, "highest_NQR_line_MHz": 324}, "Ta2": {"Vzz_1e21_V_per_m2": 16.0, "asymmetry": 0.2, "isotope": "181Ta", "quadrupole_coupling_size_MHz": 1228, "highest_NQR_line_MHz": 262}, "Nb1": {"Vzz_1e21_V_per_m2": 8.97, "asymmetry": 0.28, "Vzz_axis": "along c (towards a neighbouring Ta)", "isotope": "93Nb", "quadrupole_coupling_size_MHz": 69.4, "highest_NQR_line_MHz": 11.5}, "Nb2": {"Vzz_1e21_V_per_m2": 10.8, "asymmetry": 0.11, "Vzz_axis": "along a (towards a neighbouring Nb)", "isotope": "93Nb", "quadrupole_coupling_size_MHz": 83.2, "highest_NQR_line_MHz": 13.9}, "Rh1": {"Vzz_1e21_V_per_m2": -1.4, "asymmetry": 0.67}, "Rh2": {"Vzz_1e21_V_per_m2": 1.34, "asymmetry": 0.59}}}, "ground_state": {"method": "r²SCAN", "program": "dft", "energy_above_hull_meV_per_atom": 0, "magnetic_order": "none"}, "notes_on_the_results": {"notes": ["By Löwdin's projections, Nb1's d orbitals hold 4.34 electrons, and dxy + dx²−y² − (dxz + dyz)/2 − dz² is −0.43, with z along the axis of Vzz; Nb2's d orbitals hold 4.32 electrons, and dxy + dx²−y² − (dxz + dyz)/2 − dz² is −0.38, with z along the axis of Vzz. These counts move charge from anions to cations, so they compare only between sites with like neighbours, and to about 0.03 electron. A positive imbalance makes Vzz more positive, but uneven p orbitals, which aren't counted, often outweigh it.", "At Ta1, Ta2, Rh1 and Rh2, a coarser mesh of k-points may change the gradient by up to a quarter, or by 0.04 × 10²¹ V/m² where it is small."]}, "run_times": {"this_property": ["r²SCAN single point with electric field gradients, 2 runs (8 atoms): 24 s (1,400 k-points) and 40 s (2,904 k-points) on 16 vCPUs (AMD EPYC).", "r²SCAN single point (8 atoms, 640 k-points): 62 s on 4 vCPUs (AMD EPYC).", "Together these used 21 vCPU-minutes."]}}